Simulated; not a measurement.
{"formula": "Ca2Mg3In", "space_group": "R-3m", "property": "Bader charges", "method": {"name": "r²SCAN, with Bader's analysis of the density", "program": "our DFT code", "known_error": "In our tests on over 100 crystals, our DFT code's and VASP's mean charges of an element differed by 0.01 e in the median, and by about 0.3 e at most, in perchlorates, where our DFT code's match a calculation with all the electrons."}, "notes": ["A Bader charge is not an oxidation state: in a salt it's usually smaller, and in an alloy it also counts how the atoms share the space.", "Our own script averages the atoms' charges, and gives any maximum of the density on a bond between two like atoms of a non-metal or metalloid to those atoms.", "Electrons between the atoms, as in an electride, count as an atom's unless the density has a maximum there."], "caution": "Some of these results are doubtful; see the notes after them.", "structure": {"cell": {"a": 6.095, "c": 15.219}, "sites": [["Ca", "6c", 0, 0, 0.3736], ["Mg", "9d", 0.5, 0, 0.5], ["In", "3a", 0, 0, 0]], "relaxed_in": "r²SCAN", "starting_structure": "a calculated one from the Alexandria database"}, "values": {"mean_charges_e": {"Ca": 1.27, "Mg": null, "In": -2.64}, "mean_basin_volumes_Å3": {"Ca": 17.5, "Mg": 21.4, "In": 54.3}, "electrons_outside_the_atoms_per_formula_unit": null}, "ground_state": {"method": "r²SCAN", "program": "our DFT code", "energy_above_hull_meV_per_atom": 18, "magnetic_order": "none"}, "repeats": [{"of": "Bader's analysis", "report": ["Where the record gives no value, any figure that this repeat has for it isn't a value either.", "The program critic2 divided VASP's r²SCAN density of our DFT code's structure among the atoms by Bader's method.", "Bader charges, in e, as each element's mean: Ca +1.27 and In −2.56.", "The density has maxima away from the nuclei, whose 0.39 electrons per formula unit belong to no atom.", "Some are so faint that a small change of the density could remove them. Mg has +0.14 e with them and about +0.01 without, so its charge is not settled."]}], "notes_on_the_results": {"notes": ["The density has maxima away from the nuclei, whose 0.88 electrons per formula unit belong to no atom.", "Some are so faint that a small change of the density could remove them. Mg has +0.32 e with them and about +0.03 without, so its charge is not settled.", "The basins leave out 6% of the cell, where the density is under 0.001 electrons per bohr³ or belongs to no atom.", "The remaining notes are on the crystal's structure and ground state.", "The crystal lies 18 meV per atom above another structure of this formula, one from our own calculations in space group P6_3/mmc."]}, "run_times": {"this_property": ["Our DFT code, r²SCAN single point with Bader charges (6 atoms, 8×8×8 k-mesh): 22 s on 4 vCPUs (AMD EPYC)."]}}